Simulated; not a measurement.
{"formula": "Bi6Cu3S10I", "space_group": "Pnma", "property": "relaxed structure and ground state", "method": {"name": "optB88-vdW", "program": "VASP 6.6.1", "in_general": "The crystal is relaxed with density functional theory in VASP, a plane-wave PAW code, using optB88-vdW, a nonlocal van der Waals functional, with spin. DFT starts from a learned potential's guess (PET-MAD or PET-OMat) where that lies near the starting structure, and from the starting structure too where the guess goes far. A few collinear magnetic orders are tried wherever a moment survives, and the relaxation keeps the starting symmetry unless such an order lowers it. All this is at 0 K, for perfectly ordered crystals, without zero-point energy, spin–orbit coupling or a Hubbard U. VASP gives the energies, forces and stresses, and our own optimiser moves the atoms and the cell, with the stress corrected for the finite cutoff.", "caveats": ["Spin–orbit coupling, which is left out, may narrow or close this gap. In our tests on 266 insulators with bismuth, pooled over methods from PBE and r²SCAN to hybrids and G₀W₀, it took 0.45 eV off the gap in the median, and up to 1.7."]}, "structure": {"cell": {"a": 17.632, "b": 4.024, "c": 27.48}, "sites": [["Bi", "4c", 0.0094, 0.25, 0.1469], ["Bi", "4c", 0.1363, 0.25, 0.7412], ["Bi", "4c", 0.2456, 0.25, 0.3469], ["Bi", "4c", 0.3389, 0.25, 0.0741], ["Bi", "4c", 0.4, 0.25, 0.507], ["Bi", "4c", 0.4539, 0.25, 0.9367], ["Cu", "4c", 0.0563, 0.25, 0.3101], ["Cu", "4c", 0.3156, 0.25, 0.6165], ["Cu", "4c", 0.3472, 0.25, 0.7522], ["S", "4c", 0.031, 0.25, 0.9461], ["S", "4c", 0.0833, 0.25, 0.5123], ["S", "4c", 0.1354, 0.25, 0.078], ["S", "4c", 0.1435, 0.25, 0.8384], ["S", "4c", 0.1928, 0.25, 0.6361], ["S", "4c", 0.2389, 0.25, 0.2503], ["S", "4c", 0.3763, 0.25, 0.8335], ["S", "4c", 0.402, 0.25, 0.6787], ["S", "4c", 0.4709, 0.25, 0.2518], ["S", "4c", 0.478, 0.25, 0.1163], ["I", "4c", 0.2512, 0.25, 0.9556]], "relaxed_in": "optB88-vdW", "starting_structure": "a measured one from the Crystallography Open Database", "before_relaxation": {"space_group": "Pnma", "cell": {"a": 17.476, "b": 4.008, "c": 27.391}, "sites": [["Bi", "4c", 0.0088, 0.25, 0.1457], ["Bi", "4c", 0.136, 0.25, 0.7421], ["Bi", "4c", 0.2433, 0.25, 0.345], ["Bi", "4c", 0.336, 0.25, 0.0738], ["Bi", "4c", 0.3998, 0.25, 0.5067], ["Bi", "4c", 0.4566, 0.25, 0.9375], ["Cu", "4c", 0.0509, 0.25, 0.3115], ["Cu", "4c", 0.3174, 0.25, 0.6191], ["Cu", "4c", 0.3503, 0.25, 0.7523], ["S", "4c", 0.0297, 0.25, 0.9464], ["S", "4c", 0.0836, 0.25, 0.5116], ["S", "4c", 0.1372, 0.25, 0.0764], ["S", "4c", 0.1425, 0.25, 0.8371], ["S", "4c", 0.1929, 0.25, 0.635], ["S", "4c", 0.24, 0.25, 0.2498], ["S", "4c", 0.3757, 0.25, 0.834], ["S", "4c", 0.4068, 0.25, 0.679], ["S", "4c", 0.4705, 0.25, 0.2522], ["S", "4c", 0.4746, 0.25, 0.1147], ["I", "4c", 0.2506, 0.25, 0.9546]]}}, "values": {"volume_Å3_per_atom": 24.37, "density_g_per_cm3": 6.45, "formation_energy_eV_per_atom": -0.382, "band_gap_eV": 0.58, "least_direct_gap_eV": 0.58, "magnetic_order": "none"}, "measured": ["Measured at an unlisted temperature: a = 17.476 Å, b = 4.008 Å and c = 27.391 Å (Liang et al., Journal of Solid State Chemistry, 2015; COD 1561613). The relaxed volume is 1.6% larger. In the measured cell, the relaxed fractional coordinates put every atom within 0.11 Å of its measured place."], "notes_on_the_results": {"notes": ["Relaxed Bi₆Cu₃S₁₀I: space group Pnma, 80 atoms in the primitive cell, 24.37 Å³ per atom, 6.45 g/cm³", "Neighbours: Bi1 has 8 S (4 at 2.69 to 2.92 and 4 at 3.33 to 3.39 Å). Bi2 has 6 S at 2.68 to 3.05 Å [BiS₆ octahedron, uneven bonds, angles 81 to 109°]. Bi3 and Bi5 have 5 S at 2.65 to 2.97 Å, 1 Cu at 3.36 to 3.49 Å and 2 I at 3.60 to 3.63 Å. Bi4 has 5 S (2 at 2.69, 1 at 2.71 and 2 at 2.97 Å), 2 Cu at 3.58 Å and 1 I at 3.61 Å [1 more S at 3.59 Å]. Bi6 has 6 S at 2.68 to 3.15 Å and 1 I at 3.61 Å. Cu1 and Cu3 have 4 S at 2.24 to 2.52 Å [CuS₄, with angles of 93 to 142°]. Cu2 has 4 S (1 at 2.23, 1 at 2.29 and 2 at 2.43 Å) and 1 Bi at 3.36 Å [CuS₄, with angles of 95, 112, 117 and 118°]. S1 and S4 have 5 Bi (3 at 2.65 to 2.88 and 2 at 3.33 to 3.39 Å). S2 has 5 Bi (1 at 2.68 and 4 at 2.97 Å). S3 has 2 Cu at 2.43 Å (112° apart) and 3 Bi (2 at 2.87 and 1 at 2.92 Å). S5 has 1 Cu at 2.23 Å and 3 Bi (2 at 2.69 and 1 at 3.05 Å). S6 has 2 Cu at 2.52 Å and 3 Bi (1 at 2.66 and 2 at 2.99 Å). S7 has 3 Cu (1 at 2.29 and 2 at 2.42 Å) and 3 Bi (2 at 2.97 and 1 at 3.15 Å). S8 has 2 Cu at 2.24 and 2.29 Å (113° apart) and 2 Bi at 2.69 Å. S9 and S10 have 1 Cu at 2.27 to 2.45 Å and 3 Bi at 2.71 to 2.86 Å. I has 6 Bi (2 at 3.60, 2 at 3.61 and 2 at 3.63 Å). The shortest Cu–Cu distance is 3.08 Å.", "Formation energy: −0.382 eV per atom, from rhombohedral Bi (space group R-3m), fcc Cu (space group Fm-3m), orthorhombic S₈ (space group Fddd) and solid I₂ (space group Cmce).", "Magnetism: no moments survive from a start with parallel spins.", "Band gap (optB88-vdW): 0.58 eV, direct, at Γ. Spin–orbit coupling, which is left out, may narrow or close this gap. In our tests on 266 insulators with bismuth, pooled over methods from PBE and r²SCAN to hybrids and G₀W₀, it took 0.45 eV off the gap in the median, and up to 1.7."]}, "run_times": {"this_calculation": ["The learned potential PET-MAD, first guess at the structure, which DFT may not use (80 atoms): 14 s on 4 vCPUs (AMD EPYC).", "VASP, optB88-vdW single point, 2 runs (80 atoms): 33 min (5 k-points, spin-polarised, light settings) and 96 min (32 k-points) on 32 vCPUs.", "The learned potential PET-OMat, finite-difference Hessian to precondition DFT's relaxation, 2 runs (80 atoms): 16 to 43 s each on 4 vCPUs.", "VASP, optB88-vdW relaxation, 2 runs (80 atoms): 3.5 h (12 k-points, 6 steps) and 3.8 h (8 k-points, 7 steps) on 32 vCPUs.", "VASP, optB88-vdW single point with band energies (80 atoms, 12 k-points, bands at 40 k-points): 2.6 h on 32 vCPUs (AMD EPYC).", "Together these used 383 vCPU-hours."]}}